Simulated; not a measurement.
{"formula": "AgSnAsSe3", "space_group": "P2_1/m", "property": "refractive index and optical absorption", "method": {"name": "r²SCAN+rVV10 by independent particles, moved to HSE06's gap, without excitons, local fields, phonons or spin–orbit coupling", "program": "dft", "known_error": "In our tests on 54 crystals with direct gaps over 1.2 eV, it missed the refractive index measured below the gap by 3% on average, while Abbe numbers were about a quarter too high, and absorption near the edge was often only half the measured."}, "notes": ["Local fields would lower the index and the absorption most for light polarised perpendicular to its layers. In our tests on four layered semiconductors, that index less the one within the layers was 0.2 to 0.6 too high, so a large birefringence may be half the real one, and a small one many times too small or of the wrong sign.", "The onsets share the error of HSE06's gap. In our tests on 80 compounds of Cu or Ag, HSE06 missed the measured gap by 0.35 eV on average, and was usually too narrow.", "Coordinates of k are in the reciprocal axes of the conventional cell.", "The remaining notes are on the crystal's structure and ground state.", "r²SCAN+rVV10 puts Cu's and Ag's filled d levels too high, so such a compound's gap is typically 0.6 to 1.1 eV too narrow, and can close."], "values": {"refractive_index_at_long_wavelengths": 4.27, "electronic_permittivity": 18.3, "refractive_index_at_589_nm": 5.25, "refractive_index_at_589_nm_by_polarisation": {"nearly perpendicular to the bc plane": 4.63, "at 6° from c": 4.73, "along b": 6.28}, "birefringence_at_long_wavelengths": 1.065, "birefringence_at_589_nm": 1.651, "abbe_number": null, "onset_of_direct_absorption_at_1_per_μm_eV": 1.03, "onset_above_band_gap_eV": 0.2, "onset_of_direct_absorption_at_10_per_μm_eV": 1.48, "direct_absorption_at_589_nm_per_μm": 54, "efficiency_of_an_ideal_solar_cell_0.5_μm_thick_by_direct_absorption_percent": 23.6}, "structure": {"cell": {"a": 8.227, "b": 3.892, "c": 9.232, "beta": 102.38}, "sites": [["Ag", "2e", 0.0818, 0.25, 0.0995], ["Sn", "2e", 0.219, 0.25, 0.7776], ["As", "2e", 0.6863, 0.25, 0.6064], ["Se", "2e", 0.1069, 0.25, 0.3872], ["Se", "2e", 0.5654, 0.25, 0.3422], ["Se", "2e", 0.7253, 0.25, -0.007]], "relaxed_in": "r²SCAN+rVV10", "starting_structure": "a calculated one from the Alexandria database"}, "ground_state": {"method": "r²SCAN+rVV10", "program": "dft", "energy_above_hull_meV_per_atom": 97, "magnetic_order": "none"}, "notes_on_the_results": {"notes": ["Every transition is moved up by 0.30 eV, which makes the least direct gap 0.97 eV, as in HSE06. The band gap in HSE06 is 0.83 eV, and without phonons nothing is absorbed between the two.", "The transition across r²SCAN+rVV10's least direct gap, at the zone-boundary point k = (0, 0, 0.5), is forbidden or nearly so: its Kane energy 2|p|²/m is under 0.01 eV. The first transition at that point whose mean Kane energy is 1 eV or more lies 0.38 eV higher.", "Some polarisation reaches 1 per μm at 1.01 eV, and at 1.25 eV all of them do, a spread of 0.24 eV. The first polarisation lies nearly perpendicular to the bc plane and the last nearly perpendicular to the ab plane, 84° apart.", "Up to 8 eV, the mean ε₂, smoothed by 0.1 eV, has a peak of 27 at 2.2 eV.", "Light of 589 nm lies above the direct gap, so the index there is the real part of a complex one, which we haven't tested and which can change fast with the wavelength. The mean index doesn't rise from 656 nm to 486, where it is 5.28 and 4.01, so it has no Abbe number.", "Sunlight (AM1.5G) offers 52.8 mA/cm² above the band gap of 0.83 eV, of which a film 500 nm thick on a mirror, with no reflection at its front, absorbs 47.0 by direct transitions. With only the radiative loss of a perfect absorber with that gap, a film's efficiency would be 23.6%."]}, "run_times": {"this_property": ["HSE06 single point with band energies (12 atoms, 70 k-points, bands at 9 k-points): 48 s on 16 vCPUs (AMD EPYC).", "HSE06 single point (12 atoms, 70 k-points): 30 s on 16 vCPUs (AMD EPYC).", "r²SCAN+rVV10 single point with independent-particle optics (12 atoms, 120 k-points, 150 bands, k·p interpolation between the k-points): 38 s on 16 vCPUs (AMD EPYC).", "r²SCAN+rVV10 single point with independent-particle optics (12 atoms, 120 k-points, 1 k-point for the optics, 19 empty bands): 20 s on 16 vCPUs (AMD EPYC).", "Together these used 36 vCPU-minutes."]}}